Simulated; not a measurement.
{"formula": "K3TlPu2Se6", "space_group": "C2/m", "property": "band gap", "method": {"name": "HSE06, without phonons or spin–orbit coupling", "program": "dft", "known_error": "We have no test on such magnets, and in our tests on four magnetic dioxides of actinides HSE06 missed the measured gap by 0.3 eV on average."}, "notes": ["The least direct gap is taken within one spin.", "HSE06's band edges were sought on its k-mesh, at points where the ground state's bands lie at or near their edges, and where its own levels pointed to a narrower gap. So a place that symmetry doesn't fix is usually taken from those bands, and is only rough.", "Spin–orbit coupling, which is left out, splits a partly filled f shell, and may change this gap markedly.", "Coordinates of k are in the reciprocal axes of the conventional cell.", "The remaining notes are on the crystal's structure and ground state.", "A partly filled 5f shell has several states in r²SCAN, and a calculation can end in one that is up to 0.1 eV per atom above the lowest, with another gap and another ranking of the magnetic orders.", "r²SCAN puts the filled 5f levels of plutonium too high and the empty ones too low, so the real gap may be much wider than r²SCAN's.", "r²SCAN+rVV10 can choose the wrong magnetic order, or give one to a crystal that really has none."], "caution": "The crystal's structure or ground state is in some doubt; see the notes after the results.", "values": {"band_gap_eV": 0.57, "gap_type": "indirect", "valence_top_at": "near k = (0, 0.43, 0.5)", "conduction_bottom_at": "near k = (0, 0.67, 0)", "least_direct_gap_eV": 0.61, "least_direct_gap_at": "near k = (0, 0.5, 0.5)", "band_gap_with_spin_orbit_eV": null}, "structure": {"cell": {"a": 7.517, "b": 13.072, "c": 7.836, "beta": 108.92}, "sites": [["K", "2a", 0, 0, 0], ["K", "4g", 0, 0.348, 0], ["Tl", "2d", 0, 0.5, 0.5], ["Pu", "4h", 0, 0.1687, 0.5], ["Se", "4i", 0.2007, 0, 0.7051], ["Se", "8j", 0.243, 0.1848, 0.2874]], "relaxed_in": "r²SCAN+rVV10", "starting_structure": "a calculated one from the Alexandria database"}, "ground_state": {"method": "r²SCAN+rVV10", "program": "dft", "energy_above_hull_meV_per_atom": 28, "band_gap_eV": 0.16, "band_gap_with_spin_orbit_eV": 0.19, "magnetic_order": "ferromagnetic", "kind_of_order_is_decided_in_this_method": false}, "notes_on_the_results": {"notes": ["Both edges belong to the majority spin.", "HSE06 with spin–orbit coupling isn't set up here for magnets. The change that the coupling makes in r²SCAN+rVV10 would leave a gap of 0.60 eV, but what it does to this partly filled shell there needn't hold in HSE06.", "The remaining notes are on the crystal's structure and ground state.", "The ground state's moments on plutonium are the spins alone, without the orbital moments that spin–orbit coupling brings. The real moments on plutonium, and their order, may be quite different, or they may vanish.", "The magnetic order is undecided, since the lowest states are too close to rank with confidence.", "A run with spin–orbit coupling can settle in several states, so it was started both afresh and from the saved density of a run without the coupling. The start from the density gives the values with the coupling, since it ended 8 meV per Pu atom below the fresh start, which had a gap of 0.13 eV. These starts can't rule out a still lower state. Each run that read the density was on the DFT code, and its time includes a repeat of the run that saved it."]}, "run_times": {"this_property": ["HSE06 single point with band energies, 3 runs (12 atoms, 3×3×3 k-mesh, spin-polarised): from 7.9 min (bands at 7 k-points) to 15 min (bands at 10 k-points) on 16 vCPUs, summing to 37 min.", "PBEsol+U single point, 2 runs (12 atoms, 8 k-points, spin-polarised): 12 s to 3.1 min each on 4 vCPUs (Intel Xeon).", "PBEsol+U search for the lowest filling of the orbitals (12 atoms, 8 k-points, spin-polarised, light settings): 4.0 min on 4 vCPUs (Intel Xeon).", "HSE06 single point with band energies, with its SCF unconverged, 2 runs (12 atoms, 3×3×3 k-mesh, bands at 7 k-points, spin-polarised): 2.9 to 4.2 min each on 16 vCPUs (Intel Xeon).", "Together these used 12 vCPU-hours."]}}